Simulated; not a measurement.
{"formula": "MgBeSe2", "space_group": "I-42d", "property": "Seebeck coefficient against doping and temperature", "of": {"carriers": "holes"}, "method": {"name": "Boltzmann equation at a constant relaxation time, on HSE06's bands with spin–orbit coupling, as our own script fitted them to its levels and r²SCAN's", "program": "The DFT code and BoltzTraP2 26.3.1", "known_error": "In our only tests with gaps over 1 eV in r²SCAN, on three oxides and TiCoSb, whose gaps reach 2.2 eV, it fell short of all 14 measured coefficients, typically by a third."}, "notes": ["BoltzTraP2 interpolated the bands from 142 k-points that symmetry leaves distinct, and misses further points near the edges by about 1 meV.", "Each mass is that of one parabolic band with as many holes and the same conductivity or Seebeck coefficient.", "The values without an axis are for grains of all orientations side by side.", "While one sign of carrier conducts, the coefficient depends on how the relaxation time changes with energy, and not on its length. The second set of values has scattering in proportion to the density of states, which in doped crystals missed measurements by more, nearly always falling short, and sometimes had the wrong sign.", "Doping only moves the Fermi level in the static crystal's bands, which is crude at 10²¹ per cm³. Phonon drag and polarons are left out, and whether the crystal can be so doped or so heated isn't calculated.", "The remaining notes are on the crystal's structure and ground state.", "The gap in r²SCAN is typically 20 to 30% too narrow, by our tests."], "caution": "Some of these results are doubtful; see the notes after them.", "structure": {"cell": {"a": 5.644, "c": 10.715}, "sites": [["Mg", "4a", 0, 0, 0], ["Be", "4b", 0, 0, 0.5], ["Se", "8d", 0.2962, 0.25, 0.125]], "relaxed_in": "r²SCAN", "starting_structure": "a calculated one from the Alexandria database"}, "values": {"net_doping_per_cm3": [1e+18, 1e+19, 1e+20, 1e+21], "seebeck_coefficient_microvolt_per_K": {"300 K": [519, 327, 161, 55], "600 K": [640, 443, 254, 105], "900 K": [706, 508, 314, 144]}, "seebeck_coefficient_with_scattering_by_density_of_states_microvolt_per_K": {"300 K": [402, 218, 93, 21], "600 K": [541, 346, 170, 47], "900 K": [614, 417, 227, 74]}, "seebeck_coefficient_by_axis_microvolt_per_K": {"a": {"300 K": [527, 334, 163, 55], "600 K": [642, 444, 254, 104], "900 K": [705, 507, 313, 142]}, "c": {"300 K": [505, 316, 159, 56], "600 K": [638, 441, 254, 107], "900 K": [707, 509, 315, 146]}}, "conductivity_over_relaxation_time_1e18_per_ohm_m_s": {"300 K": [0.032, 0.32, 3.0, 26], "600 K": [0.029, 0.29, 2.8, 25], "900 K": [0.026, 0.26, 2.6, 23]}, "conductivity_over_relaxation_time_by_axis_1e18_per_ohm_m_s": {"a": {"300 K": [0.03, 0.3, 3.0, 25], "600 K": [0.028, 0.28, 2.8, 24], "900 K": [0.025, 0.25, 2.5, 22]}, "c": {"300 K": [0.036, 0.35, 3.1, 27], "600 K": [0.03, 0.3, 2.9, 26], "900 K": [0.027, 0.27, 2.7, 24]}}, "fermi_level_below_the_valence_band_top_eV": {"300 K": [-0.08, -0.02, 0.06, 0.23], "600 K": [-0.23, -0.11, 0.02, 0.21], "900 K": [-0.42, -0.24, -0.05, 0.18]}, "conductivity_mass_in_electron_masses": {"300 K": [0.87, 0.89, 0.93, 1.1], "600 K": [0.98, 0.98, 1.0, 1.1], "900 K": [1.1, 1.1, 1.1, 1.2]}, "seebeck_mass_in_electron_masses": {"300 K": [1.2, 1.3, 1.5, 1.9], "600 K": [1.6, 1.6, 1.6, 1.9], "900 K": [1.7, 1.7, 1.8, 1.9]}, "highest_power_factor_over_relaxation_time_1e10_W_per_m_K2_s": {"300 K": 8.6, "600 K": 27, "900 K": 47}, "doping_at_that_power_factor_per_cm3": {"300 K": 3e+20, "600 K": 8e+20, "900 K": 1e+21}, "seebeck_coefficient_at_that_power_factor_microvolt_per_K": {"300 K": 105, "600 K": 116, "900 K": 144}, "gap_of_these_bands_eV": 3.52}, "ground_state": {"method": "r²SCAN", "program": "dft", "energy_above_hull_meV_per_atom": 44, "magnetic_order": "none"}, "notes_on_the_results": {"notes": ["The bands are r²SCAN's, corrected by a fit to HSE06's own levels at 44 k-points. Near the edges the fit misses a point that is left out of it by about 1 meV, on average.", "The bands have a gap of 3.52 eV, against a gap of 3.15 eV in r²SCAN with spin–orbit coupling.", "Within 0.3 eV of their top, the valence bands have maxima at Γ (one valley) and at Γ (one valley, 0.05 eV lower).", "The highest power factor is sought among the dopings of 10¹⁷ to 10²¹ per cm³ that give the coefficient the carriers' own sign, and leave the Fermi level within 0.5 eV of the gap. At 900 K it is still rising at one of those limits."]}, "run_times": {"this_property": ["r²SCAN+SOC single point with band energies, 3 runs (8 atoms, 75 k-points): from 12 s (bands at 30 k-points) to 20 s (bands at 79 k-points) on 16 vCPUs (AMD EPYC), summing to 49 s.", "r²SCAN+SOC single point with band energies (8 atoms, 75 k-points, bands at 6 k-points): 18 s on 4 vCPUs (AMD EPYC).", "Gaussian-process model of a hybrid's correction to the bands, 3 runs: 1 to 2 s each on 4 vCPUs (AMD EPYC), summing to 5 s.", "HSE06+SOC single point with band energies, 2 runs (8 atoms, 3×3×3 k-mesh, light settings): 87 s (bands at 17 k-points) and 1.7 min (bands at 21 k-points) on 16 vCPUs (AMD EPYC).", "BoltzTraP2, band interpolation and Boltzmann transport (8 atoms, 16 bands, 142 irreducible k-points): 7 s on 4 vCPUs (AMD EPYC).", "BoltzTraP2, band interpolation and search for valleys (8 atoms, 16 bands, 142 irreducible k-points): 3 s on 4 vCPUs (AMD EPYC).", "Together these used 65 vCPU-minutes."]}}